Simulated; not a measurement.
{"material": "amorphous SiO₂/largely crystalline HfO₂ with an oxide layer of 75% Al and 25% Gd", "family": "dipole layers between amorphous silica and largely crystalline hafnia", "design": {"dopant": "Al", "codopant": "Gd", "share": 25}, "added_cations_1e14_per_cm2": {"Al": 5.44, "Gd": 1.81}, "method": "Learned potentials made this structure. NEP89 quenched the two films, and PET-MAD relaxed them, and then, with every mass set to 25 u, melted the middle of the stack at 5000 K, held it at 3200 K for 4.5 ps, cooled it to 1400 K in 9 ps and then to 100 K, and relaxed it. r²SCAN in VASP at 420 eV (PAW, Γ point, dipole correction) then relaxed it for up to 12 steps, towards 0.12 eV/Å. Atoms tagged 0 stayed where the potentials put them, and those tagged 2 moved as one body. A threshold shift is the vacuum step of a blank, which is the same stack with a layer of HfO₂, less this stack's. The learned potential is poor for open 4f shells, so it melted Y in place of Gd, and only the DFT relaxation tells the two apart. There Gd is trivalent, with its 4f electrons held in the core, so their levels are left out of the gap. Our DFT code has no PAW file of Eu, Gd or Yb with 4f in the core, so VASP calculated these cells. The undoped ones are our DFT code's.", "check_against_measurements": "This method missed its check: for six elements, differences between mean shifts were 0.32 V off, where 0.25 was allowed and predicting no change gives 0.44. That supports a large change's direction, and not its size. The other quantities are unchecked. Measured with Al alone, in other stacks: +40 mV for each 10¹⁴/cm² (Suarez-Segovia et al., IEEE Electron Device Letters), and +0.12 V for 0.56 nm of its oxide (Zheng et al., IEEE Transactions on Electron Devices, 2022). Measured with Gd alone, in other stacks: about −0.35 V from a cap of unknown dose, though +0.11 V without the gate's silicon overlayer (Caraveo-Frescas et al., Applied Physics Letters, 2012).", "limits": "There is no silicon channel, gate metal or fixed charge, and the layer was put at the interface by hand. The potentials have no explicit long-range electrostatics. PET-MAD's energies favour large dipoles more than r²SCAN's do, so it probably exaggerates differences between layers. The slab's free faces can set its gap. The melt's height is fixed by an assumed volume for each oxide, which the added thickness mostly repeats.", "note": "This is one small glass. Its step scatters from glass to glass by 0.6 to 1.2 V, depending on the layer, so only the mean of many is a prediction. A state's shares are of its weight inside VASP's PAW spheres, and another division would give other shares.", "zero_of_the_shifts": "The blank only adds HfO₂ to HfO₂, which should shift nothing, yet its vacuum step lies 0.26 ± 0.05 V from that of the stack with no layer, for an unknown cause. So the zero of these shifts is unsure by about that much, and those from the blank were mostly more negative than the measured ones. This layer's mean shift is negative from the blank and positive from the stack with no layer, so the calculation doesn't show which way it moves a threshold.", "threshold_shift_of_all_cells_V": {"mean": -0.094, "standard_error": 0.076, "cells": 127, "mean_from_the_stack_with_no_layer": 0.171}, "r2SCAN": {"vacuum_step_hafnia_less_silica_eV": -1.489, "slab_gap_eV": 3.996, "highest_filled_state_shares": {"O": 0.97, "Si": 0.0, "Hf": 0.03, "Al": 0.01, "Gd": 0.0}, "lowest_empty_state_shares": {"O": 0.15, "Si": 0.0, "Hf": 0.85, "Al": 0.0, "Gd": 0.0}, "threshold_shift_V": 0.212, "largest_force_left_eV_per_angstrom": 0.122, "dopants": {"Al": {"effective_coordination_number": 4.37, "oxygen_bond_angstrom": 1.818, "share_of_its_oxygens_on_Si": 0.3, "share_of_its_oxygens_on_Hf": 0.6}, "Gd": {"effective_coordination_number": 6.25, "oxygen_bond_angstrom": 2.365, "share_of_its_oxygens_on_Si": 0.23, "share_of_its_oxygens_on_Hf": 0.62}}, "Si_O_Si_bridges": 44, "oxygens_on_one_Si": 8, "O_O_bonds": 0}, "structure_from_the_learned_potentials": {"cell_angstrom": [10.5, 10.5, 29.0], "elements": "O O O O O O Si O Si Si Si O O O O O Si Si Si O O O O O O Si Si Si O O O Si O O O O Si O O O O Si O O O O Si Si O O Si Si O O Si O O O O O Si Si Si Si O O O Si O O O Si O O Hf O O Hf Hf Hf O O O Hf O O O O Hf O O O Hf O O Hf O O O O Hf O Hf O O Hf O O O O O O Hf Hf Hf O Hf Hf O O O Hf Hf O Hf O O O Hf O Hf O O O O O O O O Hf Hf O O Hf O O Al O Al Al O Gd Al O O Al O O O O O Gd Al O", "tags": "01000110010010111010110110011101111010000110111101110000110000011010101022221112112112212212212122211122122221112211111112221112121121212122221111111111111111111111", "positions_angstrom": [[2.609, 7.785, 8.418], [7.449, 4.595, 11.584], [5.663, 5.964, 8.635], [4.306, 8.141, 6.469], [8.296, 1.01, 6.306], [1.715, 4.544, 17.923], [7.934, 0.696, 11.2], [8.242, 5.737, 7.63], [5.286, 4.387, 8.568], [9.924, 6.44, 13.726], [10.488, 8.053, 6.583], [6.395, 3.799, 7.559], [3.231, 2.971, 11.812], [2.153, 3.563, 5.849], [5.531, 3.742, 10.006], [1.172, 9.867, 9.651], [2.232, 4.261, 11.71], [8.825, 5.439, 6.143], [1.287, 8.255, 9.28], [3.838, 4.085, 7.906], [4.534, 1.172, 10.222], [0.976, 7.03, 13.454], [0.274, 1.742, 6.139], [7.741, 2.208, 10.613], [9.4, 2.56, 14.023], [6.728, 1.001, 6.636], [0.624, 3.317, 6.384], [3.734, 9.65, 13.528], [7.893, 6.607, 9.928], [9.425, 0.158, 10.853], [6.477, 1.127, 8.264], [5.643, 0.312, 9.405], [0.933, 4.008, 12.591], [6.758, 10.299, 10.499], [5.723, 2.521, 12.206], [6.797, 8.0, 7.654], [0.458, 3.676, 9.558], [1.538, 8.068, 6.066], [9.853, 0.628, 8.334], [2.889, 5.972, 6.394], [6.051, 10.086, 6.212], [2.046, 7.192, 12.202], [0.525, 2.098, 10.052], [4.785, 4.361, 5.49], [3.978, 0.502, 12.654], [1.782, 4.379, 10.151], [4.333, 1.8, 11.73], [0.055, 0.567, 9.758], [9.567, 6.902, 5.845], [9.66, 4.539, 10.091], [8.569, 1.145, 14.162], [8.635, 5.518, 10.929], [9.976, 4.324, 5.814], [4.895, 9.647, 8.534], [7.15, 6.618, 8.447], [6.222, 2.207, 5.652], [9.973, 5.035, 14.609], [1.353, 7.536, 10.75], [7.487, 4.775, 5.38], [0.604, 3.731, 7.938], [3.409, 4.463, 6.372], [5.507, 8.925, 7.216], [6.265, 3.812, 5.938], [6.638, 3.296, 11.112], [2.844, 5.766, 12.07], [0.049, 7.833, 8.235], [2.101, 2.823, 14.671], [2.859, 7.511, 6.834], [9.303, 6.25, 12.218], [9.984, 9.557, 6.234], [7.79, 0.724, 12.812], [9.77, 0.587, 6.727], [8.867, 3.591, 21.606], [1.874, 8.842, 21.612], [7.118, 10.256, 22.091], [3.618, 1.196, 23.62], [0.158, 7.508, 19.864], [8.731, 3.479, 15.947], [1.928, 3.344, 19.597], [5.369, 2.343, 23.194], [5.127, 10.272, 17.836], [3.826, 7.405, 16.522], [3.623, 8.887, 23.571], [7.08, 0.853, 17.36], [5.668, 2.432, 17.638], [1.87, 6.12, 21.803], [7.12, 6.446, 23.615], [9.238, 7.574, 14.631], [7.119, 5.005, 22.089], [1.87, 3.592, 21.608], [7.122, 2.137, 19.652], [5.372, 3.589, 21.607], [3.619, 10.255, 22.094], [8.696, 7.19, 18.311], [8.869, 8.84, 21.609], [7.119, 5.941, 17.555], [0.121, 6.446, 23.617], [5.368, 0.868, 21.805], [7.12, 1.197, 23.615], [5.375, 5.108, 18.195], [10.452, 6.071, 18.483], [0.06, 4.761, 19.983], [8.868, 2.343, 23.19], [3.621, 3.638, 23.565], [3.642, 7.493, 19.414], [1.872, 7.591, 23.195], [1.87, 0.87, 21.804], [0.119, 1.198, 23.618], [3.621, 6.444, 23.616], [7.232, 4.701, 19.869], [10.404, 9.115, 16.689], [1.598, 7.095, 17.818], [0.119, 10.257, 22.093], [3.62, 5.005, 22.089], [8.966, 8.866, 19.484], [6.76, 6.818, 15.833], [5.492, 3.42, 19.439], [3.488, 5.905, 17.941], [3.567, 2.169, 19.34], [4.979, 9.032, 14.318], [8.666, 2.253, 17.581], [5.37, 7.592, 23.191], [1.87, 2.343, 23.193], [0.119, 8.888, 23.568], [5.248, 8.868, 19.477], [3.568, 10.068, 19.948], [0.267, 3.144, 16.181], [8.869, 0.867, 21.803], [1.887, 8.596, 19.495], [5.368, 8.84, 21.606], [5.667, 8.36, 16.099], [7.082, 9.569, 20.03], [5.37, 6.117, 21.8], [0.232, 2.283, 19.31], [7.117, 8.889, 23.565], [3.677, 4.325, 16.449], [7.12, 3.64, 23.567], [3.528, 4.734, 19.911], [0.116, 3.639, 23.564], [0.119, 5.007, 22.09], [8.87, 7.592, 23.194], [8.87, 6.119, 21.803], [0.206, 10.01, 19.846], [8.765, 3.281, 19.439], [6.85, 4.248, 16.111], [7.351, 9.569, 16.149], [9.024, 9.042, 15.558], [8.642, 10.386, 18.222], [0.476, 3.459, 14.17], [3.523, 0.656, 18.305], [4.749, 2.047, 15.161], [0.12, 0.727, 17.731], [2.061, 3.418, 16.444], [9.517, 10.464, 14.643], [2.565, 1.684, 16.957], [3.14, 1.483, 15.166], [2.196, 9.873, 17.872], [6.083, 7.69, 18.133], [7.63, 1.657, 15.441], [2.741, 10.257, 14.747], [8.948, 4.753, 17.713], [1.883, 8.536, 16.079], [5.223, 3.382, 16.171], [2.969, 8.466, 12.689]]}, "structure_after_r2SCAN": {"cell_angstrom": [10.5, 10.5, 29.0], "elements": "O O O O O O Si O Si Si Si O O O O O Si Si Si O O O O O O Si Si Si O O O Si O O O O Si O O O O Si O O O O Si Si O O Si Si O O Si O O O O O Si Si Si Si O O O Si O O O Si O O Hf O O Hf Hf Hf O O O Hf O O O O Hf O O O Hf O O Hf O O O O Hf O Hf O O Hf O O O O O O Hf Hf Hf O Hf Hf O O O Hf Hf O Hf O O O Hf O Hf O O O O O O O O Hf Hf O O Hf O O Al O Al Al O Gd Al O O Al O O O O O Gd Al O", "tags": "01000110010010111010110110011101111010000110111101110000110000011010101022221112112112212212212122211122122221112211111112221112121121212122221111111111111111111111", "positions_angstrom": [[2.609, 7.785, 8.418], [7.498, 4.541, 11.571], [5.663, 5.964, 8.635], [4.306, 8.141, 6.469], [8.296, 1.01, 6.306], [1.582, 4.433, 17.563], [7.947, 0.559, 11.168], [8.242, 5.737, 7.63], [5.286, 4.387, 8.568], [9.863, 6.441, 13.582], [10.488, 8.053, 6.583], [6.395, 3.799, 7.559], [3.238, 3.005, 11.755], [2.153, 3.563, 5.849], [5.59, 3.716, 9.989], [1.199, 9.853, 9.638], [2.222, 4.263, 11.634], [8.825, 5.439, 6.143], [1.279, 8.245, 9.26], [3.838, 4.085, 7.906], [4.568, 1.205, 10.181], [0.964, 6.979, 13.398], [0.274, 1.742, 6.139], [7.764, 2.109, 10.681], [9.261, 2.446, 13.745], [6.728, 1.001, 6.636], [0.624, 3.317, 6.384], [3.643, 9.617, 13.317], [7.871, 6.602, 9.916], [9.451, 0.073, 10.817], [6.477, 1.127, 8.264], [5.648, 0.302, 9.388], [0.859, 4.077, 12.444], [6.756, 10.215, 10.445], [5.728, 2.484, 12.196], [6.797, 8.0, 7.654], [0.453, 3.654, 9.543], [1.538, 8.068, 6.066], [9.853, 0.628, 8.334], [2.889, 5.972, 6.394], [6.051, 10.086, 6.212], [2.005, 7.134, 12.099], [0.526, 2.08, 10.056], [4.785, 4.361, 5.49], [3.822, 0.499, 12.492], [1.794, 4.375, 10.075], [4.321, 1.821, 11.686], [0.075, 0.545, 9.745], [9.567, 6.902, 5.845], [9.645, 4.516, 10.038], [8.479, 1.039, 14.082], [8.626, 5.497, 10.863], [9.976, 4.324, 5.814], [4.895, 9.647, 8.534], [7.15, 6.618, 8.447], [6.222, 2.207, 5.652], [9.769, 5.003, 14.373], [1.258, 7.456, 10.687], [7.487, 4.775, 5.38], [0.604, 3.731, 7.938], [3.409, 4.463, 6.372], [5.507, 8.925, 7.216], [6.265, 3.812, 5.938], [6.672, 3.242, 11.107], [2.853, 5.748, 12.005], [0.049, 7.833, 8.235], [1.899, 2.654, 14.346], [2.859, 7.511, 6.834], [9.301, 6.334, 12.071], [9.984, 9.557, 6.234], [7.819, 0.386, 12.775], [9.77, 0.587, 6.727], [8.676, 3.407, 21.171], [1.683, 8.658, 21.178], [6.926, 10.072, 21.656], [3.426, 1.012, 23.185], [-0.024, 7.386, 19.461], [8.529, 3.469, 15.608], [1.764, 3.196, 19.179], [5.178, 2.159, 22.759], [4.928, 10.172, 17.468], [3.626, 7.328, 16.112], [3.432, 8.704, 23.136], [6.883, 0.841, 17.133], [5.448, 2.38, 17.229], [1.679, 5.936, 21.368], [6.929, 6.263, 23.18], [9.278, 7.635, 14.486], [6.928, 4.822, 21.655], [1.679, 3.409, 21.174], [6.924, 1.984, 19.157], [5.181, 3.405, 21.172], [3.427, 10.071, 21.66], [8.441, 7.053, 18.016], [8.678, 8.656, 21.174], [6.912, 5.845, 17.212], [-0.07, 6.263, 23.183], [5.177, 0.685, 21.371], [6.928, 1.014, 23.181], [5.169, 5.0, 17.81], [10.239, 5.984, 18.106], [-0.157, 4.631, 19.558], [8.677, 2.16, 22.756], [3.429, 3.454, 23.13], [3.433, 7.386, 18.995], [1.68, 7.408, 22.76], [1.678, 0.686, 21.37], [-0.072, 1.014, 23.183], [3.43, 6.261, 23.181], [7.035, 4.54, 19.454], [10.122, 8.831, 16.754], [1.422, 6.93, 17.424], [-0.072, 10.073, 21.659], [3.428, 4.822, 21.654], [8.824, 8.787, 19.036], [6.671, 6.797, 15.501], [5.274, 3.314, 19.023], [3.304, 5.817, 17.548], [3.399, 2.024, 18.974], [4.939, 9.034, 14.025], [8.512, 2.225, 17.2], [5.179, 7.408, 22.756], [1.678, 2.159, 22.758], [-0.073, 8.704, 23.134], [5.048, 8.753, 19.081], [3.358, 9.927, 19.539], [0.104, 3.143, 15.841], [8.678, 0.683, 21.368], [1.672, 8.484, 19.065], [5.176, 8.657, 21.172], [5.505, 8.278, 15.79], [6.897, 9.423, 19.586], [5.179, 5.934, 21.366], [0.061, 2.178, 18.899], [6.926, 8.705, 23.131], [3.495, 4.266, 16.025], [6.928, 3.456, 23.132], [3.356, 4.58, 19.511], [-0.075, 3.456, 23.13], [-0.072, 4.824, 21.656], [8.679, 7.408, 22.759], [8.679, 5.935, 21.368], [0.056, 9.884, 19.483], [8.6, 3.167, 19.03], [6.654, 4.206, 15.734], [7.157, 9.502, 15.937], [8.824, 8.957, 15.541], [8.479, 10.41, 17.924], [0.308, 3.376, 13.929], [3.315, 0.515, 17.931], [4.555, 1.991, 14.769], [-0.054, 0.662, 17.251], [1.907, 3.341, 16.09], [9.466, 10.52, 14.878], [2.395, 1.614, 16.631], [2.973, 1.377, 14.854], [2.004, 9.762, 17.451], [5.831, 7.536, 17.767], [7.408, 1.623, 15.172], [2.608, 10.14, 14.523], [8.749, 4.686, 17.327], [1.606, 8.331, 15.673], [5.041, 3.326, 15.758], [2.897, 8.43, 12.494]]}, "run_times": ["melt and quench of 2 cells with the learned potential PET-MAD, 64 runs (164 atoms): 2,095 to 5,584 s each on 4 vCPUs (AMD EPYC, Intel Xeon).", "r²SCAN relaxation in VASP, 128 runs (164 atoms): 663 to 18,390 s each on 16 vCPUs (AMD EPYC, Intel Xeon).", "HSE06 single point in VASP, 4 runs (164 atoms): 1,049 to 1,639 s each on 16 vCPUs (AMD EPYC, Intel Xeon)."]}